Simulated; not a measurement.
{"formula": "Pt2GeBi3", "space_group": "Pm", "property": "orbital make-up of the electronic states", "method": {"name": "r²SCAN+rVV10, with Löwdin's projections of the states", "program": "our DFT code", "known_error": "In our tests on 61 crystals, our DFT code and VASP agreed within 0.05 eV on a centre and 1 point on a share nine times in ten, but another choice of orbitals often changes a share by 10 to 60% of itself, and typically moves a centre by 0.1 eV, or by 0.3 for an early metal's d and 0.7 for a metal's p."}, "notes": ["Our DFT code projects the states on free atoms' orbitals, made orthogonal by Löwdin's method, and our own script averages over energy, so counts and shares are approximate.", "A shell's centre is the mean energy of the middle 80% of its filled states, over all its element's atoms, and its marks are the means around their 10% and 90% points. Its count includes its share of the bonds, so a formally empty shell has one too.", "Energies are from the Fermi level, and states are counted down to −12 eV, or −17 for Ge 4s, Ge 4p, Bi 6s and Bi 6p. A shell may have gaps between its marks, so its centre is a mean and needn't be a level. Weight in a distant band can pull a mark far out, and the centre too.", "Densities of states are of both spins, and are converged to about 5%, except beside narrow peaks and in dips. Those at the Fermi level are averaged over about 0.1 eV, so beside a steep edge they take in its tail.", "The rest of the states lies in shells that aren't named, such as most elements' outer s, or in no orbital, as between the atoms. Most metals' empty p shells aren't projected on, so their neighbours' counts and shares take in part of that weight.", "These states are calculated without spin–orbit coupling, which would split Bi 6p and Pt 5d."], "structure": {"cell": {"a": 5.473, "b": 3.971, "c": 6.701, "beta": 92.24}, "sites": [["Pt", "1a", 0, 0, 0], ["Pt", "1b", 0.4569, 0.5, 0.4693], ["Ge", "1a", 0.2035, 0, 0.3419], ["Bi", "1a", 0.794, 0, 0.6033], ["Bi", "1b", 0.2763, 0.5, 0.8394], ["Bi", "1b", 0.704, 0.5, 0.1268]], "relaxed_in": "r²SCAN+rVV10", "starting_structure": "a calculated one, made by putting other elements into a structure from the Materials Project or the Crystallography Open Database and relaxing it with the learned potential PET-OMat"}, "values": {"filled_shells": {"Pt 5d": {"electrons_per_atom": 8.9, "centre_eV": -3.79, "lower_mark_eV": -5.3, "upper_mark_eV": -2.3}, "Ge 4s": {"electrons_per_atom": 1.6, "centre_eV": -8.34, "lower_mark_eV": -10.1, "upper_mark_eV": -2.8}, "Ge 4p": {"electrons_per_atom": 2.6, "centre_eV": -3.18, "lower_mark_eV": -6.9, "upper_mark_eV": -0.7}, "Bi 6s": {"electrons_per_atom": 1.8, "centre_eV": -11.15, "lower_mark_eV": -12.7, "upper_mark_eV": -5.7}, "Bi 6p": {"electrons_per_atom": 3.1, "centre_eV": -3.23, "lower_mark_eV": -6.7, "upper_mark_eV": -0.7}}, "states_at_the_fermi_level_per_eV_per_atom": 0.29, "mean_states_per_eV_per_atom_in_ranges_from_the_fermi_level": {"−1.5 to 0 eV": 0.5, "−0.3 to 0 eV": 0.3, "0 to 0.3 eV": 0.3, "0 to 1.5 eV": 0.38}, "shares_at_the_fermi_level_percent": {"Bi 6p": 56, "Ge 4p": 15, "Pt 5d": 15, "Bi 6s": 5, "Ge 4s": 3, "the rest": 6}, "states_at_the_fermi_level_per_eV_per_atom_of_its_element": {"Pt 5d": 0.13, "Ge 4s": 0.048, "Ge 4p": 0.26, "Bi 6s": 0.028, "Bi 6p": 0.32}}, "ground_state": {"method": "r²SCAN+rVV10", "program": "our DFT code", "energy_above_hull_meV_per_atom": 50, "magnetic_order": "none"}, "notes_on_the_results": {"notes": ["Within 1.5 eV of the Fermi level the density of states, per eV and atom and averaged over about 0.1 eV, is highest (0.66) at the lower end of that range. Within 1.5 eV of the Fermi level it is lowest (0.27) at +0.05 eV."]}, "run_times": {"this_property": ["Our DFT code, r²SCAN+rVV10 single point with density of states (6 atoms, 378 k-points, 2,040-point k-mesh for the density of states): 30 s on 16 vCPUs (AMD EPYC)."]}}